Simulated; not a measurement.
{"formula": "Bi4SnTe7", "space_group": "P-3m1", "property": "quasiparticle band gap", "method": {"name": "G₀W₀ from r²SCAN, without phonons or spin–orbit coupling", "program": "dft", "known_error": "In our tests on nine simple compounds of Tl, Pb or Bi, G₀W₀ from r²SCAN was 0.7 eV too wide on average without spin–orbit coupling."}, "notes": ["Spin–orbit coupling on Bi, Sn and Te can narrow the gap by tenths of an eV or more where their p or d states form a band edge, above all a degenerate one.", "The DFT code gives the quasiparticle levels, and our own scripts extrapolate them in plane waves and k-points and interpolate them onto a denser mesh of k-points."], "values": {"band_gap_eV": 0.85, "gap_type": "direct", "valence_top_at": "A", "conduction_bottom_at": "A", "least_direct_gap_eV": 0.85, "numerical_error_eV": 0.06, "quasiparticle_weight_at_valence_top": 0.76, "quasiparticle_weight_at_conduction_bottom": 0.78, "gap_between_the_same_states_in_r²SCAN_eV": 0.68, "gap_between_the_same_states_with_bare_exchange_eV": 3.9, "band_gap_with_spin_orbit_eV": null}, "structure": {"cell": {"a": 4.407, "c": 24.574}, "sites": [["Bi", "2d", "1/3", "2/3", 0.159], ["Bi", "2d", "1/3", "2/3", 0.4172], ["Sn", "1a", 0, 0, 0], ["Te", "1b", 0, 0, 0.5], ["Te", "2c", 0, 0, 0.2281], ["Te", "2d", "1/3", "2/3", 0.6523], ["Te", "2d", "1/3", "2/3", 0.9246]], "relaxed_in": "r²SCAN+rVV10", "starting_structure": "a calculated one from the Materials Project"}, "ground_state": {"method": "r²SCAN+rVV10", "program": "dft", "energy_above_hull_meV_per_atom": 1, "band_gap_eV": 0.66, "band_gap_with_spin_orbit_eV": 0.0, "magnetic_order": "none"}, "notes_on_the_results": {"notes": ["G₀W₀ starts from r²SCAN without rVV10, whose gap on this structure is 0.68 eV.", "On 36 k-points, with the screening and the empty bands cut off at 100 eV, G₀W₀'s gap is an unconverged 0.78 eV. Extrapolating the mesh, from 16 and 36 points, changes that by 0.00 eV. Extrapolating the basis, by runs with harder PAW files and cutoffs of up to 260 eV on a coarser mesh, and by a remainder that is fitted to higher cutoffs in small cells, changes it by +0.07 eV. An edge lies between the mesh's points, where the correction is interpolated. The numerical error is about ±0.06 eV, mostly from the basis.", "The gap with spin–orbit coupling isn't given as a value. The coupling leaves r²SCAN with little or no gap. Adding its shifts all the same would leave 0.20 eV, which may be far out.", "The remaining notes are on the crystal's structure and ground state.", "Spin–orbit coupling takes the ground state's density of states at the Fermi level from 0.00 to 0.03 per eV per atom."]}, "run_times": {"this_property": ["G₀W₀@r²SCAN quasiparticle energies with their ground state, 2 runs (12 atoms): 19 s (16 k-points, 1,031 bands, 100 eV screening cutoff) and 39 s (4 k-points, 2,102 bands, 165 eV screening cutoff) on 16 vCPUs (AMD EPYC).", "G₀W₀@r²SCAN quasiparticle energies with their ground state, 2 runs (12 atoms): 21 s (36 k-points, 1,031 bands, 100 eV screening cutoff) and 90 s (4 k-points, 4,047 bands, 260 eV screening cutoff) on 60 vCPUs (Intel Xeon).", "G₀W₀@r²SCAN quasiparticle energies with their ground state, 2 runs (12 atoms, 4 k-points): 32 s (1,031 bands, 100 eV screening cutoff) and 55 s (1,123 bands, 105 eV screening cutoff) on 4 vCPUs (AMD EPYC).", "r²SCAN+rVV10 single point with band energies, 2 runs (12 atoms, 98 k-points): 12 s (bands at 5 k-points) and 16 s (bands at 3 k-points) on 4 vCPUs (AMD EPYC).", "r²SCAN single point, 2 runs (12 atoms): 9 s (25 k-points) and 14 s (144 k-points) on 4 vCPUs (AMD EPYC).", "r²SCAN single point with band energies (12 atoms, 98 k-points, bands at 39 k-points): 11 s on 16 vCPUs (AMD EPYC).", "r²SCAN single point with band energies (12 atoms, 98 k-points, bands at 3 k-points): 14 s on 4 vCPUs (AMD EPYC).", "r²SCAN+SOC single point with band energies (12 atoms, 36 k-points, with a search for the band edges over many further k-points): 6.3 min on 16 vCPUs (AMD EPYC).", "r²SCAN single point with band energies (12 atoms, 98 k-points, bands at 3 k-points): 12 s on 4 vCPUs (AMD EPYC).", "Together these used 4.0 vCPU-hours."]}}